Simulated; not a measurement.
{"formula": "ZrVCo", "space_group": "Imma", "property": "magnetic ordering temperature, exchange couplings and magnons", "method": {"name": "r²SCAN linear response, with a classical Monte Carlo", "program": "The DFT code and UppASD 6.0.2"}, "notes": ["The spins are turned slightly, with all the electrons free to relax, and the energy is mapped on E = −Σ J e·e over pairs of unit vectors, so a positive J favours parallel spins.", "The response is on a k-mesh of 1,000 points, with 72 empty bands and a smearing of 0.1 eV.", "The model leaves out anisotropy, which can hold a collinear order against a small gain.", "The Curie–Weiss temperature is much rougher than an ordering temperature, and can have the wrong sign where couplings compete.", "A coupling's neighbours are the number of such pairs that an atom of its first site has, on average.", "The remaining notes are on the crystal's structure and ground state.", "r²SCAN puts the magnetic metals Cr, Fe and Co too low in energy beside many of their compounds, so one that has been made can seem unstable, most of all where that element is among its competing phases."], "caution": "Some of these results are doubtful; see the notes after them.", "values": {"neel_temperature_K": null, "mean_field_temperature_K": null, "curie_weiss_temperature_K": -20, "model_keeps_the_order": false, "magnon_bandwidth_meV": null, "mean_spins_within_spheres_μB": {"Co": 0.46}, "chief_couplings": [{"pair": "Co–Co", "distance_Å": 2.6, "neighbours": 2, "spins": "opposed", "J_meV": -2.71}, {"pair": "Co–Co", "distance_Å": 4.89, "neighbours": 2, "spins": "parallel", "J_meV": 1.17}, {"pair": "Co–Co", "distance_Å": 5.01, "neighbours": 4, "spins": "parallel", "J_meV": 1.24}, {"pair": "Co–Co", "distance_Å": 5.01, "neighbours": 4, "spins": "parallel", "J_meV": -0.77}, {"pair": "Co–Co", "distance_Å": 5.2, "neighbours": 2, "spins": "parallel", "J_meV": -1.32}, {"pair": "Co–Co", "distance_Å": 5.54, "neighbours": 4, "spins": "opposed", "J_meV": -0.24}, {"pair": "Co–Co", "distance_Å": 7.14, "neighbours": 4, "spins": "parallel", "J_meV": -0.33}]}, "structure": {"cell": {"a": 4.893, "b": 5.199, "c": 7.044}, "sites": [["Zr", "4e", 0, 0.25, 0.6256], ["V", "4c", 0.25, 0.25, 0.25], ["Co", "4a", 0, 0, 0]], "relaxed_in": "r²SCAN", "starting_structure": "a calculated one from the Alexandria database"}, "ground_state": {"method": "r²SCAN", "program": "dft", "energy_above_hull_meV_per_atom": 53, "magnetic_order": "antiferromagnetic", "kind_of_order_is_decided_in_this_method": false}, "notes_on_the_results": {"notes": ["In this calculation it is a metal.", "All of one atom's couplings add up to: Co +7.08 meV. In such a sum each counts as positive where it favours this order. The model fades them out between 7 and 14 Å, and each sum is of the faded ones, though the chief couplings are given whole. In the model, parallel spins lie 6.1 meV per spin above this order, with the structure held.", "Cooled in UppASD, the model ends in a spiral or canted state, 5.0 meV per spin below this order. That gain is 58.4% of the cooled state's energy. In that state the Co–Co pairs at 2.60 Å that are opposed in this order have a mean cosine of 0.00, and the Co–Co pairs at 5.01 Å that are parallel in this order have a mean cosine of 0.00.", "In a classical Monte Carlo (UppASD) the cooled state orders at 53 K, against 66 K in mean field. Since that state isn't the collinear order that was calculated, neither of its temperatures is given as a value. Couplings from small turns may not hold so far from the calculated order, so they suggest only that turning some spins would lower it. Moments this small change their size as they turn, which the model leaves out, so the temperatures may be wrong by a factor of two or more.", "The remaining notes are on the crystal's structure and ground state.", "The magnetic order is undecided, since the lowest states are too close to rank with confidence. DFT often gives a metal weak moments that the real one lacks, so this one's may not be real."]}, "run_times": {"this_property": ["r²SCAN single point (6 atoms, 192 k-points, spin-polarised, light settings): 8 s on 4 vCPUs (AMD EPYC).", "r²SCAN single point with exchange couplings (6 atoms, 10×10×10 k-mesh, spin-polarised): 27 min on 16 vCPUs (AMD EPYC).", "UppASD, classical Heisenberg Monte Carlo temperature scan with the model's ground state (2 spins and 268 couplings per cell, supercells of some thousands of spins): 42 s on 16 vCPUs (AMD EPYC).", "Together these used 7.5 vCPU-hours."]}}